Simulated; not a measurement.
{"formula": "Bi6Cu3S10I", "space_group": "Pnma", "property": "formation and cohesive energy", "units": {"formation energy": "eV per atom", "cohesive energy": "eV per atom"}, "notes": ["The measured volume is a single paper's, mostly at room temperature, and other papers' can differ from it by 1 or 2%.", "These energies are for 0 K, without zero-point motion, and without spin–orbit coupling unless their method names it.", "The starting structure is a measured one from the Crystallography Open Database, with 80 atoms in the primitive cell.", "A method without structure_from relaxed the crystal itself. Its time sums all of its runs on this crystal, with any search of magnetic orders. A method with structure_from starts from that ground state, whose runs its time leaves out, and so does one with relaxed_again_from, which then relaxes the crystal by its own method. Runs on elements and free atoms, which many crystals share, are mostly left out too. Machines differ, so like runs' times can differ severalfold. K-points are counted before symmetry."], "calculated": {"the local density approximation": [{"method": "LDA", "program": "our DFT code", "notes": ["Its PAW files were made for PBE, and in tests two programs' LDA formation energies typically differed by 0.01 eV per atom, and by 0.02 in oxides."], "values": {"formation energy": -0.364}, "volume_above_measured_percent": -6.3, "vCPU_hours": 2.4, "longest_run": "Our DFT code, LDA relaxation (80 atoms, 12 k-points, 9 steps): 2.1 min on 16 vCPUs (Intel Xeon)"}], "GGAs": [{"method": "BLYP", "program": "our DFT code", "caution": "Some of these results are doubtful; see the notes after them.", "values": {"formation energy": -0.302}, "volume_above_measured_percent": 15.0, "vCPU_hours": 6.7, "longest_run": "Our DFT code, BLYP relaxation (80 atoms, 12 k-points, 21 steps): 12 min on 16 vCPUs (Intel Xeon)", "notes_on_the_results": {"notes": ["Its relaxation moved far from the starting structure, so its bonding may differ from the real crystal's."]}}, {"method": "PBE", "program": "VASP 6.6.1", "values": {"formation energy": -0.314}, "volume_above_measured_percent": 2.9}, {"method": "PBE", "program": "our DFT code", "values": {"formation energy": -0.321}, "volume_above_measured_percent": 2.9, "vCPU_hours": 2.1, "longest_run": "Our DFT code, PBE relaxation (80 atoms, 12 k-points, 10 steps): 2.7 min on 16 vCPUs (Intel Xeon)"}, {"method": "PBEsol", "program": "our DFT code", "values": {"formation energy": -0.353}, "volume_above_measured_percent": -3.6, "vCPU_hours": 2.3, "longest_run": "Our DFT code, PBEsol relaxation (80 atoms, 12 k-points, 12 steps): 2.5 min on 16 vCPUs (AMD EPYC)"}, {"method": "PBEsol", "program": "VASP 6.6.1", "values": {"formation energy": -0.345}, "volume_above_measured_percent": -3.5}, {"method": "revPBE", "program": "our DFT code", "values": {"formation energy": -0.268}, "volume_above_measured_percent": 6.9, "vCPU_hours": 2.5, "longest_run": "Our DFT code, revPBE relaxation (80 atoms, 12 k-points, 11 steps): 2.5 min on 16 vCPUs (AMD EPYC)"}, {"method": "RPBE", "program": "our DFT code", "values": {"formation energy": -0.263}, "volume_above_measured_percent": 8.6, "vCPU_hours": 2.9, "longest_run": "Our DFT code, RPBE relaxation (80 atoms, 12 k-points, 14 steps): 3.6 min on 16 vCPUs (AMD EPYC)"}], "GGAs with dispersion forces": [{"method": "optB86b-vdW", "program": "VASP 6.6.1", "values": {"formation energy": -0.369}, "volume_above_measured_percent": -0.9}, {"method": "optB88-vdW", "program": "VASP 6.6.1", "values": {"formation energy": -0.382}, "volume_above_measured_percent": 1.6}, {"method": "PBE+D3", "program": "our DFT code", "values": {"formation energy": -0.364}, "volume_above_measured_percent": -3.1, "vCPU_hours": 2.8, "longest_run": "Our DFT code, PBE+D3 single point with band energies (80 atoms, 14 k-points, bands at 39 k-points): 4.0 min on 16 vCPUs (Intel Xeon)"}, {"method": "rev-vdW-DF2", "program": "VASP 6.6.1", "values": {"formation energy": -0.37}, "volume_above_measured_percent": -0.3}, {"method": "revPBE+D3", "program": "our DFT code", "values": {"formation energy": -0.377}, "volume_above_measured_percent": -5.4, "vCPU_hours": 3.4, "longest_run": "Our DFT code, revPBE+D3 relaxation (80 atoms, 12 k-points, 10 steps): 6.3 min on 16 vCPUs (Intel Xeon)"}, {"method": "rVV10", "program": "VASP 6.6.1", "values": {"formation energy": -0.362}, "volume_above_measured_percent": 3.6}, {"method": "vdW-DF-cx", "program": "VASP 6.6.1", "values": {"formation energy": -0.366}, "volume_above_measured_percent": -2.8}, {"method": "vdW-DF2", "program": "VASP 6.6.1", "caution": "Some of these results are doubtful; see the notes after them.", "values": {"formation energy": -0.39}, "volume_above_measured_percent": 17.3, "notes_on_the_results": {"notes": ["Its relaxation moved far from the starting structure, so its bonding may differ from the real crystal's."]}}, {"method": "vdW-DF3-opt2", "program": "VASP 6.6.1", "values": {"formation energy": -0.373}, "volume_above_measured_percent": -0.9}], "meta-GGAs": [{"method": "MS2", "program": "VASP 6.6.1", "values": {"formation energy": -0.301}, "volume_above_measured_percent": -1.3}, {"method": "OFR2", "program": "VASP 6.6.1", "notes": ["In our tests this functional took one or more elements, which it isn't run on, to energies that seem too low by over 0.1 eV per atom. A compound could do the same."], "values": {"formation energy": -0.365}, "volume_above_measured_percent": -2.2}, {"method": "r²SCAN", "program": "our DFT code", "values": {"formation energy": -0.387, "cohesive energy": 3.2}, "volume_above_measured_percent": 1.0, "vCPU_hours": 3.6, "longest_run": "Our DFT code, r²SCAN relaxation (80 atoms, 12 k-points, 10 steps): 3.7 min on 16 vCPUs (AMD EPYC)"}, {"method": "r²SCAN", "program": "VASP 6.6.1", "values": {"formation energy": -0.389, "cohesive energy": 3.18}, "volume_above_measured_percent": 0.9}, {"method": "r²SCAN+D3", "program": "our DFT code", "values": {"formation energy": -0.399}, "volume_above_measured_percent": -1.7, "vCPU_hours": 2.4, "longest_run": "Our DFT code, r²SCAN+D3 relaxation (80 atoms, 12 k-points, 8 steps): 2.6 min on 16 vCPUs (AMD EPYC)"}, {"method": "r²SCAN+D4", "program": "our DFT code", "values": {"formation energy": -0.402}, "volume_above_measured_percent": -1.0, "vCPU_hours": 2.6, "longest_run": "Our DFT code, r²SCAN+D4 relaxation (80 atoms, 12 k-points, 9 steps): 2.6 min on 16 vCPUs (AMD EPYC)"}, {"method": "r²SCAN+rVV10", "program": "our DFT code", "values": {"formation energy": -0.404, "cohesive energy": 3.4}, "volume_above_measured_percent": -1.4, "vCPU_hours": 3.2, "longest_run": "Our DFT code, r²SCAN+rVV10 single point with band energies (80 atoms, 14 k-points, bands at 36 k-points): 4.3 min on 16 vCPUs (Intel Xeon)"}, {"method": "r²SCAN-L", "program": "VASP 6.6.1", "notes": ["In our tests this functional took one or more elements, which it isn't run on, to energies that seem too low by over 0.1 eV per atom. A compound could do the same."], "values": {"formation energy": -0.401}, "volume_above_measured_percent": 1.4}, {"method": "SCAN", "program": "VASP 6.6.1", "values": {"formation energy": -0.293}, "volume_above_measured_percent": 0.3}, {"method": "r²SCAN+rVV10, corrected for spin–orbit coupling", "program": "our DFT code", "structure_from": "r²SCAN+rVV10", "spin_orbit_shift_from": {"formation energy": "r²SCAN+rVV10+SOC in our DFT code"}, "values": {"formation energy": -0.32}, "vCPU_hours": 1.2, "longest_run": "Our DFT code, r²SCAN+rVV10+SOC single point with band energies (80 atoms, 10 k-points, bands at 13 k-points): 4.4 min on 16 vCPUs (AMD EPYC)"}, {"method": "r²SCAN, corrected for spin–orbit coupling", "program": "our DFT code", "structure_from": "r²SCAN", "spin_orbit_shift_from": {"formation energy": "r²SCAN+SOC in our DFT code"}, "values": {"formation energy": -0.302}, "vCPU_hours": 1.1, "longest_run": "Our DFT code, r²SCAN+SOC single point with band energies (80 atoms, 10 k-points, bands at 13 k-points): 4.1 min on 16 vCPUs (AMD EPYC)"}], "hybrid functionals": [{"method": "B3LYP", "program": "our DFT code", "caution": "Some of these results are doubtful; see the notes after them.", "values": {"formation energy": -0.338}, "volume_above_measured_percent": 11.0, "vCPU_hours": 53, "longest_run": "Our DFT code, B3LYP single point (80 atoms, 4 k-points, spin-polarised): 46 min on 32 vCPUs (AMD EPYC)", "notes_on_the_results": {"notes": ["Its relaxation moved far from the starting structure, so its bonding may differ from the real crystal's."]}}, {"method": "HSE06", "program": "our DFT code", "values": {"formation energy": -0.357}, "volume_above_measured_percent": 1.1, "vCPU_hours": 39, "longest_run": "Our DFT code, HSE06 single point (80 atoms, 4 k-points, spin-polarised): 41 min on 32 vCPUs (AMD EPYC)"}, {"method": "HSE06+D3", "program": "our DFT code", "values": {"formation energy": -0.393}, "volume_above_measured_percent": -5.8, "vCPU_hours": 52, "longest_run": "Our DFT code, HSE06+D3 single point (80 atoms, 4 k-points, spin-polarised): 42 min on 32 vCPUs (AMD EPYC)"}, {"method": "HSEsol", "program": "our DFT code", "values": {"formation energy": -0.378}, "volume_above_measured_percent": -3.1, "vCPU_hours": 220, "longest_run": "Our DFT code, HSEsol relaxation (80 atoms, 4 k-points, 9 steps): 3.3 h on 32 vCPUs (Intel Xeon)"}, {"method": "PBE0", "program": "our DFT code", "values": {"formation energy": -0.364}, "volume_above_measured_percent": 1.1, "vCPU_hours": 73, "longest_run": "Our DFT code, PBE0 single point (80 atoms, 4 k-points, spin-polarised): 90 min on 32 vCPUs (Intel Xeon)"}, {"method": "r²SCAN0", "program": "our DFT code", "values": {"formation energy": -0.397}, "volume_above_measured_percent": 0.6, "vCPU_hours": 62, "longest_run": "Our DFT code, r²SCAN0 single point (80 atoms, 4 k-points, spin-polarised): 48 min on 32 vCPUs (AMD EPYC)"}, {"method": "r²SCANh", "program": "our DFT code", "values": {"formation energy": -0.391}, "volume_above_measured_percent": 0.7, "vCPU_hours": 41, "longest_run": "Our DFT code, r²SCANh single point (80 atoms, 4 k-points, spin-polarised): 39 min on 32 vCPUs (AMD EPYC)"}, {"method": "HSE06, corrected for spin–orbit coupling", "program": "our DFT code", "structure_from": "HSE06", "spin_orbit_shift_from": {"formation energy": "r²SCAN+SOC in our DFT code"}, "values": {"formation energy": -0.269}, "vCPU_hours": 7.4, "longest_run": "Our DFT code, HSE06+SOC single point (80 atoms, 5 k-points): 11 min on 32 vCPUs (AMD EPYC)"}]}, "without_a_value": [{"methods": ["AM05 in VASP"], "why": "It ran, and gave no value of this that we count. Its report says: Elemental S couldn't be calculated in AM05, so there is no formation energy."}, {"methods": ["BEEF-vdW in VASP", "LAK in VASP", "revTPSS in VASP"], "why": "It gave no result. It was stopped before it finished."}, {"methods": ["r²SCAN in ABINIT"], "why": "It gave no result. The electrons did not reach self-consistency."}]}